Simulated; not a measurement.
{"formula": "BiMn2O6", "space_group": "P-31m", "property": "relaxed structure and formation energy", "method": {"name": "r²SCAN+U (U = 1.7 eV on Mn)", "program": "dft", "known_error": "On oxides and halides with a U in our tests, it missed measured formation enthalpies by 0.03 eV per atom and volumes by 1% on average. Its competing phases and elements may have used any of our builds. Put on one zero, their energies agreed within 0.13 meV per atom in nine of ten, but about one magnetic run in fifty ended in another state."}, "notes": ["A learned potential took the relaxation's first steps, and DFT finished it. No distortion of lower symmetry was looked for, except any that an order of spins or orbitals brings, so the crystal may be unstable against one.", "The values with spin–orbit coupling rest on a further run, with no atom moved and the spins started along c. All the others leave it out. In our tests on four compounds of Pb, formation energies lay 0.12 eV per atom below measured enthalpies on average without the coupling, and 0.03 below with it.", "The hull is built from a list of measured and predicted phases of these elements, in the same method. Most of those were relaxed by a learned potential and then loosely by DFT, which in a few left the potential's cell as it was.", "The energies of the metals with a U, and of O₂, F₂ and Cl₂, each have a shift that is fitted to measured formation enthalpies.", "A label such as Bi1 counts that element's sites, in the structure's order.", "The formation energy is relative to rhombohedral Bi, Mn's fitted energy and O₂'s fitted energy.", "Its gap is called direct or indirect in the zone of the magnetic cell, which is twice as large as the crystal's primitive cell and folds its bands.", "In our tests on oxides, the gap in r²SCAN with a U missed measured ones by 0.5 eV on average, and was about as often too wide as too narrow.", "r²SCAN+U can choose the wrong magnetic order, or give one to a crystal that really has none."], "caution": "Some of these results are doubtful; see the notes after them.", "values": {"formation_energy_eV_per_atom": -1.654, "energy_above_hull_meV_per_atom": 0, "band_gap_eV": 0.46, "gap_is_direct": false, "least_direct_gap_eV": 0.81, "density_g_per_cm3": 6.87, "volume_Å3_per_atom": 11.13, "magnetic_order": "antiferromagnetic", "kind_of_order_is_decided_in_this_method": true, "net_moment_μB_per_formula_unit": 0.0, "formation_energy_with_spin_orbit_eV_per_atom": -1.597, "band_gap_with_spin_orbit_eV": 0.45, "dimensions_of_bonding": 3, "is_polar": false, "nearest_neighbours_Å": {"Mn–O": 1.86, "Bi–O": 2.14}, "neighbours": {"Bi1": "6 O at 2.35 Å [BiO₆ octahedron]", "Bi2": "6 O at 2.14 Å [BiO₆ octahedron]", "Mn": "6 O (3 at 1.86 and 3 at 1.92 Å) [MnO₆ octahedron, angles 81 to 94°]", "O1": "2 Mn at 1.92 Å (96° apart) and 1 Bi at 2.14 Å", "O2": "2 Mn at 1.86 Å (101° apart) and 1 Bi at 2.35 Å"}, "shortest_distances_of_other_pairs_Å": {"Mn–Mn": 2.86, "Bi–Mn": 3.66}, "lowest_mixture_of_other_formulas": [{"formula": "Bi3Mn3O11", "space_group": "Pn-3", "share_of_atoms": 0.63, "formation_energy_eV_per_atom": -1.637, "structure_is_by_analogy": true}, {"formula": "MnO2", "space_group": "P4_2/mnm", "share_of_atoms": 0.333, "formation_energy_eV_per_atom": -1.836, "structure_is_from": "the Materials Project"}, {"formula": "O2", "share_of_atoms": 0.037}], "energy_above_that_mixture_meV_per_atom": -12}, "structure": {"cell": {"a": 4.956, "c": 9.423}, "sites": [["Bi", "1a", 0, 0, 0], ["Bi", "1b", 0, 0, 0.5], ["Mn", "4h", "1/3", "2/3", 0.2579], ["O", "6k", 0.3538, 0, 0.3701], ["O", "6k", 0.3807, 0, 0.8508]], "relaxed_in": "r²SCAN+U (U = 1.7 eV on Mn)", "before_relaxation": {"source": "a calculated one from the Alexandria database", "space_group": "P-31m", "cell": {"a": 5.049, "c": 4.762}, "sites": [["Bi", "1a", 0, 0, 0], ["Mn", "2d", "1/3", "2/3", 0.5], ["O", "6k", 0.371, 0, 0.2776]]}}, "notes_on_the_results": {"notes": ["The crystal's relaxation began in space group P-31m with 9 atoms in the primitive cell, and didn't keep that symmetry.", "Through its 6 O, each Bi shares corners with 12 Mn. Through its 6 O, Mn shares edges with 3 Mn, and corners with 6 Bi.", "Another structure of this formula, one from Alexandria in space group P-31m too, lies 5 meV per atom above the crystal, which counts as a tie, and has nearly the same volume.", "Against the structure on which the magnetic orders were first compared, the lowest one's relaxation shifts atoms by up to 0.12 Å.", "Occupations of the d shells' natural orbitals, out of 1 for each spin, with U = 1.7 eV on Mn: Mn, majority 0.99, 0.98 × 2, 0.49 × 2 and minority 0.32 × 2, 0.13 × 3.", "The electrons with a U may settle in several states, and this is the lowest that a search found in this cell.", "Spin–orbit coupling changes the gap by at most a third, and on average narrows the direct gaps by under a third of the least one, so the bands are taken not to be inverted by it. Its band edges weren't searched for again with spin–orbit coupling, so its gap with that may be too wide."]}, "run_times": {"relaxation_and_ground_state": ["The learned potential PET-OMat, first guess at the structure, which DFT may not use (9 atoms): 8 s on 4 vCPUs (Intel Xeon).", "r²SCAN+U single point, 8 runs (9 atoms, spin-polarised): from 6 s to 68 s (both of those: 96 k-points) on 4 vCPUs, summing to 2.4 min.", "r²SCAN+U search for the lowest filling of the orbitals, 2 runs (spin-polarised, light settings): 4 s (9 atoms, 3×3×3 k-mesh) and 22 s (36 atoms, 9 k-points) on 4 vCPUs.", "r²SCAN+U relaxation (9 atoms, 8×8×8 k-mesh, spin-polarised, 6 steps): 35 s on 4 vCPUs (Intel Xeon Platinum 8124M).", "r²SCAN+U single point, 14 runs (light settings): from 7 s (9 atoms, 7×7×7 k-mesh) to 17 s (36 atoms, 16 k-points, spin-polarised) on 4 vCPUs (AMD EPYC), summing to 2.8 min.", "r²SCAN+U single point, 13 runs (spin-polarised): from 7 s (18 atoms, 196 k-points, light settings) to 45 s (36 atoms, 300 k-points) on 16 vCPUs (AMD EPYC), summing to 3.2 min.", "r²SCAN+U relaxation, 4 runs (spin-polarised): from 22 s (18 atoms, 256 k-points, 5 steps) to 59 s (36 atoms, 128 k-points, 10 steps) on 16 vCPUs (AMD EPYC), summing to 3.1 min.", "r²SCAN+U single point with band energies, 4 runs (36 atoms, spin-polarised): from 21 s (48 k-points, bands at 10 k-points) to 56 s (300 k-points, bands at 34 k-points) on 16 vCPUs (AMD EPYC), summing to 3.1 min.", "r²SCAN+U+SOC single point with band energies (36 atoms, 48 k-points, bands at 10 k-points): 55 s on 16 vCPUs (AMD EPYC).", "Together these used 3.2 vCPU-hours."]}}